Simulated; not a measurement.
{"formula": "LaYAg2Bi4", "space_group": "P4mm", "property": "plasma frequency and Fermi velocity", "method": {"name": "r²SCAN+rVV10", "program": "The DFT code and BoltzTraP2 26.3.1", "known_error": "In our tests on 28 metals, its plasma frequencies missed the measured ones by 13% in the median and were mostly too high, most of all in the magnets Fe and FeSn, at 1.7 and 2.6 times the measured."}, "notes": ["BoltzTraP2 interpolated the bands from 1507 irreducible k-points. The sums over the Fermi surface are at 300 K, without spin–orbit coupling. The plasma frequency is Drude's, unscreened. All electrons are taken to have one mean free path λ, which isn't calculated. Correlations that make electrons heavier are left out."], "structure": {"cell": {"a": 4.516, "c": 10.585}, "sites": [["La", "1a", 0, 0, 0], ["Y", "1b", 0.5, 0.5, 0.4919], ["Ag", "2c", 0.5, 0, 0.7377], ["Bi", "1a", 0, 0, 0.5589], ["Bi", "1b", 0.5, 0.5, 0.9188], ["Bi", "2c", 0.5, 0, 0.2522]], "relaxed_in": "r²SCAN+rVV10", "starting_structure": "a calculated one from the Open Quantum Materials Database"}, "values": {"plasma_frequency_eV": 4.43, "rms_fermi_velocity_1e5_m_per_s": 7.63, "resistivity_times_mean_free_path_1e-16_ohm_m2": 22.5, "lowest_plasma_frequency_eV": 2.39, "highest_plasma_frequency_eV": 5.16, "resistivity_times_mean_free_path_along_best_axis_1e-16_ohm_m2": 17.8, "resistivity_times_mean_free_path_along_worst_axis_1e-16_ohm_m2": 47.4}, "ground_state": {"method": "r²SCAN+rVV10", "program": "dft", "energy_above_hull_meV_per_atom": 23, "magnetic_order": "none"}, "notes_on_the_results": {"notes": ["The plasma frequency is 5.16 eV in the ab plane and 2.39 along c, with a root mean square of 4.43. On their own k-mesh, these sums have 0.35 states per eV and atom at the Fermi level.", "The resistivity times λ is 17.8 × 10⁻¹⁶ Ω m² in the ab plane and 47.4 along c, with a harmonic mean of 22.5.", "The remaining notes are on the crystal's structure and ground state.", "Spin–orbit coupling takes the ground state's density of states at the Fermi level from 0.40 to 0.30 per eV per atom."]}, "run_times": {"this_property": ["r²SCAN+rVV10 single point with band energies (8 atoms, 196 k-points, bands at 42 k-points): 25 s on 4 vCPUs (AMD EPYC).", "r²SCAN+rVV10 single point with band energies, 8 runs (8 atoms, 196 k-points): from 11 s (bands at 105 k-points) to 54 s (bands at 1,507 k-points) on 16 vCPUs (AMD EPYC), summing to 3.6 min.", "BoltzTraP2, band interpolation and Boltzmann transport, 5 runs (8 atoms, 5 bands): from 7 s (42 irreducible k-points) to 21 s (1,507 irreducible k-points) on 4 vCPUs (AMD EPYC), summing to 54 s.", "Together these used 62 vCPU-minutes."]}}